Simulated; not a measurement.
{"formula": "NaGdTiO4", "space_group": "P4/nmm", "property": "refractive index and optical absorption", "method": {"name": "r²SCAN by independent particles, moved to HSE06's gap, without excitons, local fields, phonons or spin–orbit coupling", "program": "dft", "known_error": "We have no test on magnets, and in our tests on 54 other crystals with direct gaps over 1.2 eV, it missed the refractive index measured below the gap by 3% on average."}, "notes": ["In a magnet one shift for all transitions is crude, and those within an ion's own shell, which colour many such crystals, are missing. r²SCAN misplaces the f levels of Gd, so the transitions from or to them are unreliable.", "The onsets share the error of HSE06's gap. In our tests on 35 oxides of early transition metals to which it gave over 4 eV, HSE06's gap was always wider than the measured one, mostly an edge of absorption, by 1.0 eV on average.", "The remaining notes are on the crystal's structure and ground state.", "A real form can lie above another if it is made at high pressure or temperature. DFT can also misrank two forms, as r²SCAN puts rutile above anatase, and hcp Co above bcc.", "The gap in r²SCAN is typically 20 to 30% too narrow, by our tests.", "r²SCAN can choose the wrong magnetic order, or give one to a crystal that really has none."], "structure": {"origin_choice": 2, "cell": {"a": 3.7, "c": 12.826}, "sites": [["Na", "2c", 0.25, 0.25, 0.0828], ["Gd", "2c", 0.25, 0.25, 0.3939], ["Ti", "2c", 0.25, 0.25, 0.7678], ["O", "2c", 0.25, 0.25, 0.5672], ["O", "2c", 0.25, 0.25, 0.9044], ["O", "4f", 0.75, 0.25, 0.2709]], "relaxed_in": "r²SCAN", "starting_structure": "a calculated one from the Materials Project"}, "values": {"refractive_index_at_long_wavelengths": 2.0, "electronic_permittivity": 4.02, "refractive_index_at_589_nm": 2.05, "refractive_index_at_589_nm_by_polarisation": {"across c": 2.03, "along c": 2.09}, "birefringence_at_long_wavelengths": 0.065, "birefringence_at_589_nm": 0.063, "abbe_number": 33, "onset_of_direct_absorption_at_1_per_μm_eV": 4.59, "onset_above_band_gap_eV": 0.35, "onset_of_direct_absorption_at_10_per_μm_eV": 5.67, "direct_absorption_at_589_nm_per_μm": 0, "efficiency_of_an_ideal_solar_cell_0.5_μm_thick_by_direct_absorption_percent": 0.0}, "ground_state": {"method": "r²SCAN", "program": "dft", "energy_above_hull_meV_per_atom": 21, "magnetic_order": "antiferromagnetic"}, "notes_on_the_results": {"notes": ["Every transition is moved up by 1.24 eV, which makes the least direct gap 4.24 eV, as in HSE06. That is also its band gap.", "The transition across r²SCAN's least direct gap, at Γ, is weak: its Kane energy 2|p|²/m is 0.04 eV, as a mean over polarisations (0.06 across c and 0.00 along c). Several states lie at each end, and the Kane energy is summed over those at one end. The first transition at that point whose mean Kane energy is 1 eV or more lies 0.40 eV higher.", "Direct absorption that is under 1 per μm, but can still matter in a thick piece, begins at the least direct gap of 4.24 eV.", "Some polarisation reaches 1 per μm at 4.38 eV, and at 5.65 eV all of them do, a spread of 1.28 eV. By axis, it is first reached at 4.38 eV across c and 5.65 eV along c. In between, the strongest absorption falls back to 1.1 per μm, at 4.56 eV.", "Up to 11 eV, the mean ε₂, smoothed by 0.1 eV, has peaks of 4.1 at 6.3 eV, 5.8 at 7.8 eV and 6.1 at 9.8 eV.", "The remaining notes are on the crystal's structure and ground state.", "Another structure of this formula, one from the Materials Project in space group Pbcm, lies 7 meV per atom below the crystal."]}, "run_times": {"this_property": ["HSE06 single point with band energies (14 atoms, 36 k-points, bands at 4 k-points, spin-polarised): 28 s on 16 vCPUs (AMD EPYC).", "r²SCAN single point with independent-particle optics (14 atoms, 196 k-points, 98-point k-mesh for the optics, 137 bands, k·p interpolation between the k-points, spin-polarised): 2.3 min on 4 vCPUs (AMD EPYC).", "r²SCAN single point with independent-particle optics (14 atoms, 196 k-points, 1 k-point for the optics, 56 empty bands, spin-polarised): 1.9 min on 4 vCPUs (AMD EPYC).", "Together these used 24 vCPU-minutes."]}}